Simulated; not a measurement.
{"formula": "Zr4Ni2H9", "space_group": "P-1", "property": "optical response and colour of a metal", "method": {"name": "r²SCAN", "program": "dft", "known_error": "In our tests on 21 metals, its reflectance near 633 nm missed the measured one by 4 percentage points in the median, but by 19 to 28 in copper, TiN and AuAl₂, and in an earlier test by 38 in VN."}, "notes": ["The spectrum is that of independent particles, without local fields or spin–orbit coupling. The free electrons' damping isn't calculated, but taken as 0.1 eV. The transitions between bands are smeared by 0.1 eV, and their lifetimes, which would smooth peaks and dips, are left out.", "A reflectance is a flat surface's at normal incidence, and the colour is that of its mirror reflection in daylight. They and ε are means over polarisations. The film is free-standing and has that mean ε, and the sunlight is AM1.5G. The sphere is far smaller than the wavelength, and a value for a range is a mean over photon energy.", "The lowest plasmon is taken as the first energy at which ε₁ rises through zero with an ε₂ under 2, or under 5 if that zero is sharp. The strongest peak of energy loss can lie far higher. Over 8 eV ε₁ often grazes zero, so the plasmon can be many eV wide, and another zero could have counted. Its energy hasn't been tested against measurement.", "The remaining notes are on the crystal's structure and ground state.", "A measured crystal that otherwise matches it is reported with a distortion to a lower symmetry, which the calculated one lacks."], "values": {"unscreened_plasma_energy_of_free_electrons_eV": 2.13, "least_unscreened_plasma_energy_over_polarisations_eV": 1.94, "polarisation_of_plasmon_and_onset": "in the direction in which the crystal conducts best", "lowest_plasmon_eV": 18.98, "interband_onset_eV": null, "reflectance_percent": {"450 nm": 43, "550 nm": 47, "633 nm": 49, "650 nm": 49}, "permittivity_at_633_nm": {"ε1": 2.1, "ε2": 17}, "interband_ε2": {"0.5 eV": 60, "0.75 eV": 35, "1 eV": 27, "1.25 eV": 23, "1.5 eV": 21, "2 eV": 17, "3 eV": 11, "5 eV": 7.6}, "colour_CIELAB": {"L*": 74, "a*": 0, "b*": 4, "C*": 4}, "sunlight_absorbed_by_an_opaque_piece_percent": 49, "daylight_through_a_10_nm_film_percent": 29, "width_of_hyperbolic_range_eV": 0.0, "absorption_of_a_small_sphere_in_water_um2_per_um3": {"400 to 700 nm": 17, "700 to 1350 nm": 6.1}, "mean_interband_ε2_from_800_to_2500_nm": 31}, "structure": {"cell": {"a": 5.576, "b": 5.587, "c": 8.828, "alpha": 81.97, "beta": 97.67, "gamma": 105.13}, "sites": [["Zr", "2i", 0.1654, 0.5043, 0.1605], ["Zr", "2i", 0.2494, 0.0757, 0.9211], ["Zr", "2i", 0.2488, 0.3966, 0.5789], ["Zr", "2i", 0.3214, 0.9838, 0.3338], ["Ni", "2i", 0.1527, 0.8487, 0.6528], ["Ni", "2i", 0.374, 0.6244, 0.8743], ["H", "2i", 0.0013, 0.2484, 0.9988], ["H", "2i", 0.005, 0.2422, 0.7497], ["H", "2i", 0.1202, 0.709, 0.4998], ["H", "2i", 0.1448, 0.249, 0.3556], ["H", "2i", 0.338, 0.2297, 0.1377], ["H", "2i", 0.3458, 0.0664, 0.5589], ["H", "2i", 0.3722, 0.6163, 0.3768], ["H", "2i", 0.3778, 0.8723, 0.1221], ["H", "2i", 0.4197, 0.4012, 0.7978]], "relaxed_in": "r²SCAN", "starting_structure": "a measured one, of the deuterated compound, from the Crystallography Open Database"}, "ground_state": {"method": "r²SCAN", "program": "dft", "energy_above_hull_meV_per_atom": 48, "magnetic_order": "none"}, "notes_on_the_results": {"notes": ["The free electrons' plasma energy is 2.13 eV (2.3 at 48° from c, 2.1 at 42° from a and 1.9 at 14° from b). The plasmon is given for light polarised in the direction in which the crystal conducts best. That polarisation's ε₁ first rises through zero at 1.15 eV, but with an ε₂ of 22 that is too damped to count as a plasmon. The lowest zero that is sharp, or has little loss, is the plasmon at 18.98 eV.", "For light polarised in the direction in which the crystal conducts best, the ε₂ of the transitions between bands is already over 1 at 0.3 eV, the lowest energy that is looked at, so no onset is given. A clear window, in which it stays under 1 just above the plasmon, is looked for only where the plasmon lies under 5 eV.", "At 633 nm, depending on the polarisation, the reflectance runs from 44 to 51%, a contrast of 7 points.", "The absorption of a small sphere of it in water has no strong, clear peak between 0.5 and 5 eV, but rises to 52 μm² per μm³ by 5 eV. The sphere's plasmon needs ε₁ near −3.5 and a small ε₂.", "From 5.39 eV to 8 eV, the highest that is looked at, ε₁ is negative for one polarisation and positive for another, and that is the widest of several such stretches. But to count as hyperbolic it has to be larger in size than ε₂ in both, and no such range is 0.05 eV wide. Within that stretch it comes nearest at 5.80 eV, where ε is −0.79 + 6.6i at 45° from a and 1.0 + 6.4i at 45° from b.", "The remaining notes are on the crystal's structure and ground state.", "The crystal's relaxation began in space group P-1 with 60 atoms in the primitive cell, and ended within 0.03 Å of a smaller cell in that group."]}, "run_times": {"this_property": ["r²SCAN single point with independent-particle optics (30 atoms, 256 k-points, 247 bands, k·p interpolation between the k-points): 2.4 min on 16 vCPUs (AMD EPYC)."]}}